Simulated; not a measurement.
{"formula": "BaCaGa4O8", "space_group": "Imm2", "property": "point defect", "of": {"defect": "Si on Ga's site"}, "method": {"name": "r²SCAN supercell at one k-point, searched from several starting structures in PBEsol, corrected for its size, and set against HSE06's band edges", "program": "VASP 6.6.1, with our DFT code for the band edges and the permittivity, and pydefect 0.10.1 for the correction"}, "notes": ["Charges from +1 to −1 were calculated, in a supercell of 56 atoms whose images lie 9.7 Å apart. There, at one mean-value k-point, away from Γ, VASP relaxed ten defect structures with PBEsol, and then, with r²SCAN, the best at each charge that the defect held. A relaxation stops, often at its first step in the second functional, once it is predicted to gain under 4 meV more in the first or 8 meV in the second, and that gain is counted. One that runs out of steps may have up to 50 meV left. The size correction (after Kumagai and Oba) uses a static permittivity of 10.9 to 11.9 by axis.", "Only the nearest neighbours are listed, so longer bonds may be left out.", "The remaining notes are on the crystal's structure and ground state.", "The gap in r²SCAN is typically 20 to 30% too narrow, by our tests."], "caution": "Some of these results are doubtful; see the notes after them.", "structure": {"cell": {"a": 8.235, "b": 9.185, "c": 5.159}, "sites": [["Ba", "2a", 0, 0, 0], ["Ca", "2b", 0, 0.5, 0.4207], ["Ga", "8e", 0.2084, 0.3325, 0.9495], ["O", "4c", 0.1925, 0, 0.5633], ["O", "4d", 0, 0.3262, 0.0786], ["O", "8e", 0.2047, 0.3345, 0.5918]], "relaxed_in": "r²SCAN", "starting_structure": "a measured one from the Crystallography Open Database"}, "values": {"stable_charges": null, "transition_levels": null, "formation_energy_with_fermi_level_at_valence_band_top_eV": null, "formation_energy_with_fermi_level_in_mid_gap_eV": null}, "ground_state": {"method": "r²SCAN", "program": "our DFT code", "energy_above_hull_meV_per_atom": 0, "magnetic_order": "none"}, "notes_on_the_results": {"notes": ["The band edges are HSE06's, by our DFT code, 4.9 eV apart. Aligned by the mean electrostatic potential, HSE06's valence-band top lies 0.77 eV below r²SCAN's, and its conduction-band bottom 0.34 eV above r²SCAN's, whose gap is 3.81 eV with the supercell's settings. Unless it is said below, a deep level stays put while those edges move, so its depth changes by that edge's shift.", "The defect's levels aren't settled, since at a charge of −1 the whole cell rearranged. Started from the same rearrangement, the perfect supercell gains nothing that matters in PBEsol, so the rearrangement is the defect's own, and reaches too far for this cell.", "The study goes on without counting those runs of the defect, so none of the numbers below is settled. That leaves no calculated state at a charge of −1, though one there may be stable. It may lie far lower, so any formation energy below may be far too high, and any charge beyond those that were calculated is a guess. As the Fermi level rises through the gap, the defect's charge goes from +1 to 0. (+1/0) is shallow: no deeper state of its electron was found, and a hydrogen-like model with a calculated band mass of 0.37 free-electron masses binds it by roughly 0.039 eV.", "At a charge of +1, it has 4 O at 1.63 Å, where Ga had 4 O at 1.84 Å.", "Formation energy, not settled: −0.99 eV with the Fermi level in mid-gap (−3.45 eV at the valence-band top and 1.43 eV at the conduction-band bottom), under the conditions of growth that favour the defect most, with chemical potentials, counted from the elements at 0 K, of −2.74 eV for Si and −0.02 eV for Ga, in equilibrium with solid Ba₂Ga₆O₁₁ from the Materials Project, solid GaO from our own calculations and solid Ca₂SiO₄ from the Materials Project. Where the energy is below zero, the defect would form until it had moved the Fermi level.", "At a charge of −1 at least one starting structure didn't settle, or rearranged the whole cell, and is left out. At a charge of −1 the extra electrons spread widely from each of the search's usual starting structures that settled in PBEsol, whose conduction band lies too low. So four distorted starting structures were relaxed again at a k-point where that band lies 0.85 eV higher. The lowest structure that kept those electrons localised is the best at that charge back at the usual k-point, but its distortion reaches too far for this cell. A DX centre isn't ruled out.", "These further numbers aren't settled. A state at a charge of −1 isn't counted, since the whole cell rearranged. If it is counted, then by r²SCAN's own states, at +1 and −1, the uncounted state at a charge of −1 misses being stable by 0.08 eV."], "on_the_method": {"known_error": "Twenty donors' levels were 0.15 eV from measured ones on average, but the seven deeper than 0.1 eV were 0.4 off and the worst 1.4; formation energies were 0.5 eV off for Schottky and Frenkel pairs, nearly all in halides, and a like calculation of neutral oxygen vacancies was 0.8 eV off."}}, "run_times": {"this_property": ["Our DFT code, r²SCAN single point (14 atoms, 45 k-points): 12 s on 4 vCPUs (Intel Xeon).", "Our DFT code, HSE06 single point with band energies (14 atoms, 32 k-points, bands at 1 k-point): 92 s on 16 vCPUs (Intel Xeon).", "Our DFT code, r²SCAN single point with band energies (14 atoms, 144 k-points, bands at 4 k-points): 12 s on 4 vCPUs (AMD EPYC).", "Our DFT code, r²SCAN DFPT Γ-point phonons, permittivity and Born charges with their ground state (14 atoms, 45 k-points, further k-points of its own for the field's response): 32 s on 16 vCPUs (AMD EPYC).", "pydefect, finite-size charge corrections, 14 runs: 2 to 3 s each on 4 vCPUs, summing to 30 s.", "Its runs, timed or not, include those on the perfect crystal, and any on an element, but not those behind its hull of competing phases."]}}